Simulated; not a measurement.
{"formula": "FeSb", "space_group": "P6_3/mmc", "property": "electric field gradients and quadrupole couplings", "method": {"name": "r²SCAN", "program": "dft", "known_error": "In our tests on 74 crystals, none a known magnet or with a U, 83 quadrupole couplings lay typically 10% from the measured ones, but small ones can be far off, and in four salts with nearly degenerate d orbitals Fe's Mössbauer splittings were mostly 1.6 to 3 times too large."}, "notes": ["The gradients are for atoms at rest. Vzz is the tensor's principal value of largest size. A coupling is the size of eQVzz/h, for the isotope's tabulated quadrupole moment Q (Stone, IAEA, INDC(NDS)-0833, 2021).", "Spin–orbit coupling is left out, which can move the gradients at and beside Sb. In our tests it moved some heavy elements' by next to nothing, and Bi's in Bi₂Se₃ by over half.", "The gradients are those of the magnetic state, whose order, uneven filling of the orbitals or slight distortion can give a site a gradient or an asymmetry that the structure's symmetry forbids. Where it makes a site's atoms differ, the largest is given. An NQR line leaves out the hyperfine field of that order, which would split it.", "The remaining notes are on the crystal's structure and ground state.", "r²SCAN puts the magnetic metals Cr, Fe and Co too low in energy beside many of their compounds, so one that has been made can seem unstable, most of all where that element is among its competing phases.", "r²SCAN can give a metal moments that are too large, or that the real one lacks, and can choose the wrong order."], "caution": "Some of these results are doubtful; see the notes after them.", "values": {"sites": {"Fe": {"Vzz_1e21_V_per_m2": -3.15, "asymmetry": 0.17}, "Sb": {"Vzz_1e21_V_per_m2": 10.3, "asymmetry": 0.54, "Vzz_axis": "along c", "isotope": "121Sb", "quadrupole_coupling_size_MHz": 135, "highest_NQR_line_MHz": 38.5}}}, "structure": {"cell": {"a": 4.087, "c": 5.107}, "sites": [["Fe", "2a", 0, 0, 0], ["Sb", "2c", "1/3", "2/3", 0.25]], "relaxed_in": "r²SCAN", "starting_structure": "a calculated one from the Materials Project"}, "ground_state": {"method": "r²SCAN", "program": "dft", "energy_above_hull_meV_per_atom": 90, "magnetic_order": "antiferromagnetic"}, "notes_on_the_results": {"notes": ["By Löwdin's projections, Sb's p orbital along the axis of Vzz holds 1.14 electrons, and the two across it 1.24 each on average. These counts move charge from anions to cations, so they compare only between sites with like neighbours, and to about 0.03 electron. In our tests an imbalance of under 0.2 electron followed the gradient poorly.", "At Fe, a coarser mesh of k-points may change the gradient by up to a quarter, or by 0.04 × 10²¹ V/m² where it is small.", "The remaining notes are on the crystal's structure and ground state.", "In its magnetic order, a distortion strains the crystal by up to 1.1% and shifts atoms by up to 0.04 Å, which is averaged out in the structure that is given."]}, "run_times": {"this_property": ["r²SCAN single point with electric field gradients, 2 runs (16 atoms, spin-polarised): 29 s (280 k-points) and 60 s (648 k-points) on 16 vCPUs (AMD EPYC).", "r²SCAN single point (16 atoms, 832 k-points, spin-polarised): 1.8 min on 16 vCPUs (AMD EPYC).", "Together these used 52 vCPU-minutes."]}}